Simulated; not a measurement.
{"formula": "Rb6RuF12", "space_group": "R-3", "property": "orbital make-up of the electronic states", "method": {"name": "r²SCAN, with Löwdin's projections of the states", "program": "our DFT code", "known_error": "In our tests on 61 crystals, our DFT code and VASP agreed within 0.05 eV on a centre and 1 point on a share nine times in ten, but another choice of orbitals often changes a share by 10 to 60% of itself, and typically moves a centre by 0.1 eV, or by 0.3 for an early metal's d and 0.7 for a metal's p."}, "notes": ["Our DFT code projects the states on free atoms' orbitals, made orthogonal by Löwdin's method, and our own script averages over energy, so counts and shares are approximate.", "A shell's centre is the mean energy of the middle 80% of its filled states, over all its element's atoms, and its marks are the means around their 10% and 90% points. Its count includes its share of the bonds, so a formally empty shell has one too.", "What a shell has below the lowest energy that is counted, as in the 2s bands of N, O and F, is left out, so its count can be short.", "Energies are from the valence-band top, and states are counted down to −12 eV, or −17 for Rb 4p. A shell may have gaps between its marks, so its centre is a mean and needn't be a level. Weight in a distant band can pull a mark far out, and the centre too.", "The shares of the highest filled and the lowest empty state are means over any states that are degenerate with them. Those within 0.3 eV can differ, since a flatter band nearby can outweigh that state.", "The rest of the states lies in shells that aren't named, such as most elements' outer s, or in no orbital, as between the atoms. Most metals' empty p shells aren't projected on, so their neighbours' counts and shares take in part of that weight.", "These states are calculated without spin–orbit coupling, which would split Rb 4p.", "The remaining notes are on the crystal's structure and ground state.", "r²SCAN can choose the wrong magnetic order, or give one to a crystal that really has none."], "caution": "The crystal's structure or ground state is in some doubt; see the notes after the results.", "structure": {"cell": {"a": 12.033, "c": 11.03}, "sites": [["Rb", "18f", 0.0272, 0.2352, 0.6441], ["Ru", "3a", 0, 0, 0], ["F", "18f", 0.0208, 0.2266, 0.3962], ["F", "18f", 0.0204, 0.1366, 0.9031]], "relaxed_in": "r²SCAN", "starting_structure": "a calculated one from the Alexandria database"}, "values": {"filled_shells": {"Rb 4p": {"electrons_per_atom": 6.0, "centre_eV": -7.35, "lower_mark_eV": -7.5, "upper_mark_eV": -7.1}, "Ru 4d": {"electrons_per_atom": 5.2, "centre_eV": -5.24, "lower_mark_eV": -7.0, "upper_mark_eV": -1.2}, "F 2p": {"electrons_per_atom": 5.6, "centre_eV": -2.06, "lower_mark_eV": -5.5, "upper_mark_eV": -0.4}}, "shares_within_0.3_eV_of_the_valence_band_top_percent": {"F 2p": 96, "the rest": 4}, "shares_within_0.3_eV_of_the_conduction_band_bottom_percent": {"F 2p": 95, "the rest": 5}, "shares_of_the_highest_filled_state_percent": {"F 2p": 96, "the rest": 4}, "shares_of_the_lowest_empty_state_percent": {"F 2p": 94, "the rest": 6}, "other_spins_edge_below_the_valence_band_top_eV": 0.44, "other_spins_edge_above_the_conduction_band_bottom_eV": 3.19, "top_and_bottom_have_opposite_spins": false}, "ground_state": {"method": "r²SCAN", "program": "our DFT code", "energy_above_hull_meV_per_atom": 70, "magnetic_order": "ferromagnetic", "kind_of_order_is_decided_in_this_method": false}, "notes_on_the_results": {"notes": ["The highest energy at which Rb 4p holds most of the states is −7.09 eV, and the next band begins 0.05 eV above that.", "The remaining notes are on the crystal's structure and ground state.", "The magnetic order is undecided, since the lowest states are too close to rank with confidence.", "The Ru ions lie on a symmetry axis and, by a rough count from the net moment, may have their d level partly filled. Uniform strains that split it led to no clearly lower state, but no run started from a Jahn–Teller distortion that alternates from ion to ion. So r²SCAN could have missed a gap that needs such a distortion, or an order of the orbitals or charges.", "Without a U, the gap in r²SCAN of a compound with moments on an open d shell can be several times too narrow.", "The ground state leaves out spin–orbit coupling, which is strong on Ru, and can change or remove the moments, and with them the order and any gap."]}, "run_times": {"this_property": ["Our DFT code, r²SCAN single point with density of states (19 atoms, 5×5×5 k-mesh, 8×8×8 k-mesh for the density of states, spin-polarised): 1.7 min on 16 vCPUs (Intel Xeon)."]}}